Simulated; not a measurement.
{"formula": "BaSrAs", "space_group": "F-43m", "property": "plasma frequency and Fermi velocity", "method": {"name": "r²SCAN+rVV10", "program": "The DFT code and BoltzTraP2 26.3.1", "known_error": "In our tests on 28 metals, its plasma frequencies missed the measured ones by 13% in the median and were mostly too high, most of all in the magnets Fe and FeSn, at 1.7 and 2.6 times the measured."}, "notes": ["BoltzTraP2 interpolated the bands from 290 irreducible k-points. The sums over the Fermi surface are at 300 K, without spin–orbit coupling, averaged over magnetic domains. The plasma frequency is Drude's, unscreened. All electrons are taken to have one mean free path λ, which isn't calculated. Correlations that make electrons heavier are left out.", "These are the figures of the magnetic order that is given, and can change much with that order."], "caution": "Some of these results are doubtful; see the notes after them.", "values": {"plasma_frequency_eV": 0.84, "rms_fermi_velocity_1e5_m_per_s": 1.96, "resistivity_times_mean_free_path_1e-16_ohm_m2": 166}, "structure": {"cell": {"a": 7.632}, "sites": [["Ba", "4a", 0, 0, 0], ["Sr", "4b", 0.5, 0.5, 0.5], ["As", "4c", 0.25, 0.25, 0.25]], "relaxed_in": "r²SCAN+rVV10", "starting_structure": "a calculated one from the Open Quantum Materials Database"}, "ground_state": {"method": "r²SCAN+rVV10", "program": "dft", "energy_above_hull_meV_per_atom": null, "magnetic_order": "antiferromagnetic"}, "notes_on_the_results": {"notes": ["On their own k-mesh, these sums have 0.26 states per eV and atom at the Fermi level.", "In this method it has few carriers, whose number rests on a slight overlap of the bands, so these figures are only rough.", "The remaining notes are on the crystal's structure and ground state.", "The spin density's absolute value adds up to 0.57 μB per formula unit, and the moments within atomic spheres, without their signs, to 0.05. Before it's relaxed, this state lies 12.4 meV per atom below the one without spin. DFT often gives a metal weak moments that the real one lacks, so this one's may not be real.", "In its magnetic order, a distortion shifts atoms by up to 0.01 Å, which is averaged out in the structure that is given.", "The energy above the hull has no value, since the competing phases weren't searched for spins that no one atom holds, which could lower them too. The crystal's state without spin lies at least 76 meV per atom above the hull, by our list of measured and predicted phases in the same method, and perhaps much more."]}, "run_times": {"this_property": ["r²SCAN+rVV10 single point with band energies, 5 runs (6 atoms, 1,372 k-points, spin-polarised): from 1.8 min (bands at 98 k-points) to 3.1 min (bands at 320 k-points) on 4 vCPUs (Intel Xeon), summing to 13 min.", "BoltzTraP2, band interpolation and Boltzmann transport, 3 runs (6 atoms, 8 bands): from 3 s (48 irreducible k-points) to 5 s (290 irreducible k-points) on 4 vCPUs (Intel Xeon), summing to 11 s.", "Together these used 54 vCPU-minutes."]}}